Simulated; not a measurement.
{"formula": "ZnSnBiSb", "space_group": "R3m", "property": "optical response and colour of a metal", "method": {"name": "r²SCAN+rVV10", "program": "dft", "known_error": "In our tests on 21 metals, its reflectance near 633 nm missed the measured one by 4 percentage points in the median, but by 19 to 28 in copper, TiN and AuAl₂, and in an earlier test by 38 in VN."}, "notes": ["The spectrum is that of independent particles, without local fields or spin–orbit coupling. The free electrons' damping isn't calculated, but taken as 0.1 eV. The transitions between bands are smeared by 0.1 eV, and their lifetimes, which would smooth peaks and dips, are left out.", "A reflectance is a flat surface's at normal incidence, and the colour is that of its mirror reflection in daylight. They and ε are means over polarisations. The film is free-standing and has that mean ε, and the sunlight is AM1.5G. The sphere is far smaller than the wavelength, and a value for a range is a mean over photon energy.", "The lowest plasmon is taken as the first energy at which ε₁ rises through zero with an ε₂ under 2, or under 5 if that zero is sharp. The strongest peak of energy loss can lie far higher. Over 8 eV ε₁ often grazes zero, so the plasmon can be many eV wide, and another zero could have counted. Its energy hasn't been tested against measurement."], "structure": {"cell": {"a": 4.526, "c": 21.973}, "sites": [["Zn", "3a", 0, 0, 0], ["Sn", "3a", 0, 0, 0.4872], ["Bi", "3a", 0, 0, 0.356], ["Sb", "3a", 0, 0, 0.877]], "relaxed_in": "r²SCAN+rVV10", "starting_structure": "a calculated one from the Alexandria database"}, "values": {"unscreened_plasma_energy_of_free_electrons_eV": 1.99, "least_unscreened_plasma_energy_over_polarisations_eV": 1.91, "polarisation_of_plasmon_and_onset": "none, as they are those of the mean ε", "lowest_plasmon_eV": 13.4, "interband_onset_eV": null, "reflectance_percent": {"450 nm": 47, "550 nm": 40, "633 nm": 38, "650 nm": 38}, "permittivity_at_633_nm": {"ε1": 11, "ε2": 10}, "interband_ε2": {"0.5 eV": 20, "0.75 eV": 14, "1 eV": 13, "1.25 eV": 13, "1.5 eV": 11, "2 eV": 10, "3 eV": 20, "5 eV": 7.3}, "colour_CIELAB": {"L*": 70, "a*": 0, "b*": -7, "C*": 7}, "sunlight_absorbed_by_an_opaque_piece_percent": 58, "daylight_through_a_10_nm_film_percent": 32, "width_of_hyperbolic_range_eV": 0.0, "absorption_of_a_small_sphere_in_water_um2_per_um3": {"400 to 700 nm": 8.3, "700 to 1350 nm": 5.0}, "mean_interband_ε2_from_800_to_2500_nm": 14}, "ground_state": {"method": "r²SCAN+rVV10", "program": "dft", "energy_above_hull_meV_per_atom": 84, "magnetic_order": "none"}, "notes_on_the_results": {"notes": ["The free electrons' plasma energy is 1.99 eV (2.0 across c and 1.9 along c). The mean ε₁ first rises through zero at 0.34 eV, but with an ε₂ of 25 that is too damped to count as a plasmon. The lowest zero that is sharp, or has little loss, is the plasmon at 13.40 eV.", "Up to 8 eV, the mean ε₂ of the transitions between bands has local peaks of 20 at 0.5 eV and 20 at 3.0 eV. It is already over 1 at 0.3 eV, the lowest energy that is looked at, so no onset is given. A clear window, in which it stays under 1 just above the plasmon, is looked for only where the plasmon lies under 5 eV.", "At 633 nm, depending on the polarisation, it reflects 37% across c and 40% along c, a contrast of 2 points by the unrounded values.", "The absorption of a small sphere of it in water has no strong, clear peak between 0.5 and 5 eV, but rises to 69 μm² per μm³ by 5 eV. The sphere's plasmon needs ε₁ near −3.5 and a small ε₂.", "The remaining notes are on the crystal's structure and ground state.", "Spin–orbit coupling takes the ground state's density of states at the Fermi level from 0.15 to 0.18 per eV per atom."]}, "run_times": {"this_property": ["r²SCAN+rVV10 single point with independent-particle optics (4 atoms, 500 k-points, 36 empty bands): 16 min on 4 vCPUs (AMD EPYC)."]}}